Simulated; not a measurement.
{"formula": "Rb4Ac3InO8", "space_group": "R-3m", "property": "relaxed structure and formation energy", "method": {"name": "r²SCAN", "program": "dft", "known_error": "On oxides and halides in our tests, it missed measured formation enthalpies by 0.07 eV per atom and volumes by 1% on average."}, "notes": ["A learned potential took the relaxation's first steps, and DFT finished it. No distortion of lower symmetry was looked for, except any that an order of spins or orbitals brings, so the crystal may be unstable against one.", "The values with spin–orbit coupling rest on a further run, with no atom moved. All the others leave it out.", "The hull is built from a list of measured and predicted phases of these elements, in the same method. Most of those were relaxed by a learned potential and then loosely by DFT, which in a few left the potential's cell as it was.", "A label such as Rb1 counts that element's sites, in the structure's order.", "The formation energy is relative to bcc Rb, tetragonal In, fcc Ac and O₂ molecules.", "Our list of phases has no other structure of this formula, so none was compared.", "Actinium has no stable isotope, so this crystal is radioactive.", "The gap of an oxide of Zn, Cd, In or tetravalent Sn in r²SCAN is often half the real one.", "With spin–orbit coupling a gap in r²SCAN is usually too narrow, so it needn't be nearer the real one than the gap without."], "caution": "Some of these results are doubtful; see the notes after them.", "values": {"formation_energy_eV_per_atom": -2.416, "energy_above_hull_meV_per_atom": 79, "cohesive_energy_eV_per_atom": 4.83, "band_gap_eV": 2.05, "density_g_per_cm3": 6.59, "volume_Å3_per_atom": 19.92, "magnetic_order": "none", "formation_energy_with_spin_orbit_eV_per_atom": -2.416, "band_gap_with_spin_orbit_eV": 1.78, "dimensions_of_bonding": 3, "is_polar": false, "nearest_neighbours_Å": {"In–O": 2.35, "Ac–O": 2.49, "Rb–O": 2.94}, "neighbours": {"Rb1": "6 O at 3.10 Å [RbO₆ octahedron, angles 80 to 100°]", "Rb2": "6 O (4 at 2.94 and 2 at 2.97 Å) [RbO₆ octahedron, angles 73 to 107°]", "In": "6 O at 2.35 Å [InO₆ octahedron, angles 84 to 96°]", "Ac": "6 O (2 at 2.49 and 4 at 2.55 Å) [AcO₆ octahedron, angles 76 to 104°]", "O1": "3 Ac at 2.49 Å and 3 Rb at 2.97 Å", "O2": "1 In at 2.35 Å, 2 Ac at 2.55 Å and 3 Rb (2 at 2.94 and 1 at 3.10 Å)"}, "shortest_distances_of_other_pairs_Å": {"Rb–Rb": 3.74, "In–Ac": 3.74, "Ac–Ac": 3.74, "Rb–In": 3.93, "Rb–Ac": 3.93}, "lowest_mixture_of_other_formulas": [{"formula": "RbAcO2", "space_group": "R-3m", "share_of_atoms": 0.75, "formation_energy_eV_per_atom": -2.748, "structure_is_by_analogy": true}, {"formula": "RbInO2", "space_group": "R-3m", "share_of_atoms": 0.25, "formation_energy_eV_per_atom": -1.737, "structure_is_by_analogy": true}], "energy_above_that_mixture_meV_per_atom": 79}, "structure": {"cell": {"a": 7.484, "c": 19.715}, "sites": [["Rb", "3a", 0, 0, 0], ["Rb", "9e", 0.5, 0, 0], ["In", "3b", 0, 0, 0.5], ["Ac", "9d", 0.5, 0, 0.5], ["O", "6c", 0, 0, 0.2297], ["O", "18h", 0.1551, 0.8449, 0.5614]], "relaxed_in": "r²SCAN", "before_relaxation": {"source": "a calculated one from the Alexandria database", "space_group": "R-3m", "cell": {"a": 7.544, "c": 19.926}, "sites": [["Rb", "3a", 0, 0, 0], ["Rb", "9e", 0.5, 0, 0], ["In", "3b", 0, 0, 0.5], ["Ac", "9d", 0.5, 0, 0.5], ["O", "6c", 0, 0, 0.2286], ["O", "18h", 0.1571, 0.8429, 0.5615]]}}, "notes_on_the_results": {"notes": ["Through its 6 O, In shares edges with 6 Ac. Through its 6 O, Ac shares edges with 2 In and 4 Ac. That count leaves out Rb.", "No moments survive from a start with parallel spins.", "Whether the band gap is direct is left open, since the calculated cell is nearly 4 copies of a smaller one, whose bands it folds together."]}, "run_times": {"relaxation_and_ground_state": ["The learned potential PET-MAD, first guess at the structure, which DFT may not use (16 atoms): 10 s on 4 vCPUs (AMD EPYC).", "r²SCAN single point, 3 runs (16 atoms): from 13 s (25 k-points) to 48 s (3×3×3 k-mesh, spin-polarised) on 4 vCPUs (Intel Xeon), summing to 95 s.", "r²SCAN relaxation (16 atoms, 3×3×3 k-mesh, 6 steps): 97 s on 4 vCPUs (Intel Xeon).", "r²SCAN single point with band energies, 2 runs (16 atoms, 3×3×3 k-mesh): 15 s (bands at 3 k-points) and 39 s (bands at 39 k-points) on 4 vCPUs (Intel Xeon).", "r²SCAN+SOC single point with band energies, 2 runs (16 atoms, 25 k-points): 35 s (bands at 7 k-points) and 2.4 min (with a search for the band edges over many further k-points) on 16 vCPUs (Intel Xeon).", "Together these used 65 vCPU-minutes."]}}